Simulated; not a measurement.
{"formula": "C16H19BrFeO3", "space_group": "P2_1", "property": "relaxed structure and formation energy", "method": {"name": "r²SCAN+rVV10", "program": "dft", "known_error": "On molecular and organic crystals with hydrogen in our tests, none with a Hubbard U, it put 14 formation energies 0.1 eV per atom below their measured enthalpies, and made volumes 5% too small, on average. Its competing phases and elements may have used any of our builds. Put on one zero, their energies agreed within 0.13 meV per atom in nine of ten, but about one magnetic run in fifty ended in another state."}, "notes": ["The hull is built from a list of measured and predicted phases of these elements, in the same method. Most of those were relaxed by a learned potential and then loosely by DFT, which in a few left the potential's cell as it was.", "In our tests the cohesive energies of 22 transition metals missed by 0.4 eV per atom on average, and a compound carries its elements' errors in proportion.", "The formation energy leaves out zero-point energy, which matters with so much hydrogen.", "The cohesive energy is relative to free atoms, and not to free molecules.", "An organic compound can lie far above the hull and still keep, since its bonds change only over high barriers.", "The groups are judged by their atoms' distances, and leave out bonds to metals.", "A label such as H1 counts that element's sites, in the structure's order.", "Our list of phases has no other structure of this formula, so none was compared.", "In a crystal of molecules, the gap in r²SCAN+rVV10 was typically 35 to 45% narrower than by G₀W₀ in our tests."], "structure": {"cell": {"a": 9.029, "b": 8.546, "c": 9.646, "beta": 93.53}, "sites": [["Fe", "2a", 0.2436, -0.0038, 0.0924], ["H", "2a", 0.0334, 0.4964, 0.4686], ["H", "2a", 0.0553, 0.5623, 0.969], ["H", "2a", 0.0797, 0.8402, 0.3732], ["H", "2a", 0.1128, 0.979, 0.8212], ["H", "2a", 0.1188, 0.2109, 0.5124], ["H", "2a", 0.1494, 0.651, 0.5331], ["H", "2a", 0.1778, 0.2392, 0.2658], ["H", "2a", 0.2452, 0.3076, 0.0054], ["H", "2a", 0.2963, 0.7447, 0.9151], ["H", "2a", 0.2921, 0.4125, 0.4514], ["H", "2a", 0.3356, 0.4603, 0.6283], ["H", "2a", 0.3605, 0.0076, 0.3619], ["H", "2a", 0.3298, 0.7645, 0.6578], ["H", "2a", 0.3765, 0.1691, 0.7245], ["H", "2a", 0.4045, 0.1611, 0.544], ["H", "2a", 0.431, 0.9061, 0.7603], ["H", "2a", 0.4678, 0.8803, 0.5824], ["H", "2a", 0.4716, 0.1202, 0.9397], ["H", "2a", 0.4577, 0.4348, 0.8423], ["C", "2a", 0.0008, 0.3771, 0.7114], ["C", "2a", 0.0249, 0.9687, 0.0328], ["C", "2a", 0.067, 0.8763, 0.1521], ["C", "2a", 0.1141, 0.9244, 0.9224], ["C", "2a", 0.1168, 0.5303, 0.5512], ["C", "2a", 0.1832, 0.7751, 0.1128], ["C", "2a", 0.1954, 0.2575, 0.5955], ["C", "2a", 0.2129, 0.8034, 0.9714], ["C", "2a", 0.2477, 0.4189, 0.5541], ["C", "2a", 0.2687, 0.1897, 0.2126], ["C", "2a", 0.3037, 0.2254, 0.074], ["C", "2a", 0.3218, 0.1443, 0.6219], ["C", "2a", 0.3653, 0.0667, 0.2631], ["C", "2a", 0.3802, 0.8802, 0.6566], ["C", "2a", 0.4215, 0.1249, 0.0384], ["C", "2a", 0.46, 0.0268, 0.1549], ["O", "2a", 0.051, 0.5286, 0.6822], ["O", "2a", 0.1196, 0.268, 0.7214], ["O", "2a", 0.2673, 0.9891, 0.617], ["Br", "2a", 0.2744, 0.6194, 0.2282]], "relaxed_in": "r²SCAN+rVV10", "before_relaxation": {"source": "a measured one from the Crystallography Open Database", "space_group": "P2_1", "cell": {"a": 9.22, "b": 8.747, "c": 9.941, "beta": 92.34}, "sites": [["Fe", "2a", 0.2378, 0, 0.0951], ["H", "2a", 0.0438, 0.4926, 0.482], ["H", "2a", 0.0504, 0.5422, 0.9632], ["H", "2a", 0.0693, 0.84, 0.358], ["H", "2a", 0.107, 0.9696, 0.8458], ["H", "2a", 0.1271, 0.2146, 0.5284], ["H", "2a", 0.148, 0.6278, 0.5313], ["H", "2a", 0.1863, 0.2505, 0.2369], ["H", "2a", 0.2641, 0.2892, 0.0076], ["H", "2a", 0.28, 0.7603, 0.9247], ["H", "2a", 0.2845, 0.4089, 0.4658], ["H", "2a", 0.3203, 0.4526, 0.6186], ["H", "2a", 0.3303, 0.0528, 0.3469], ["H", "2a", 0.3321, 0.7884, 0.655], ["H", "2a", 0.3672, 0.1689, 0.7092], ["H", "2a", 0.3877, 0.1595, 0.5516], ["H", "2a", 0.4208, 0.9136, 0.739], ["H", "2a", 0.4464, 0.8927, 0.5834], ["H", "2a", 0.4665, 0.1132, 0.9654], ["H", "2a", 0.4841, 0.4613, 0.8231], ["C", "2a", 0.0025, 0.375, 0.7121], ["C", "2a", 0.0233, 0.9678, 0.0402], ["C", "2a", 0.0657, 0.8764, 0.1548], ["C", "2a", 0.1122, 0.9263, 0.9324], ["C", "2a", 0.1153, 0.5242, 0.5522], ["C", "2a", 0.1802, 0.7811, 0.1138], ["C", "2a", 0.1947, 0.2567, 0.5989], ["C", "2a", 0.2102, 0.8091, 0.9759], ["C", "2a", 0.2442, 0.4148, 0.5554], ["C", "2a", 0.2617, 0.1964, 0.1975], ["C", "2a", 0.3049, 0.2186, 0.0696], ["C", "2a", 0.3175, 0.1472, 0.6223], ["C", "2a", 0.34, 0.0888, 0.2587], ["C", "2a", 0.3746, 0.8897, 0.6521], ["C", "2a", 0.417, 0.1214, 0.0459], ["C", "2a", 0.4444, 0.0368, 0.1628], ["O", "2a", 0.0502, 0.5231, 0.6807], ["O", "2a", 0.1198, 0.2708, 0.7215], ["O", "2a", 0.2652, 0.9978, 0.6214], ["Br", "2a", 0.2722, 0.6287, 0.2212]]}}, "values": {"formation_energy_eV_per_atom": -0.14, "energy_above_hull_meV_per_atom": 242, "cohesive_energy_eV_per_atom": 4.71, "band_gap_eV": 3.21, "gap_is_direct": false, "least_direct_gap_eV": 3.23, "density_g_per_cm3": 1.77, "volume_Å3_per_atom": 9.29, "magnetic_order": "none", "covalent_groups_of_non_metals_per_formula_unit": {"C11H14BrO3": 1, "C5H5": 1}, "dimensions_of_bonding": 0, "is_polar": true, "nearest_neighbours_Å": {"H–C": 1.08, "C–O": 1.41, "C–C": 1.42, "C–Br": 1.89, "Fe–C": 1.98}, "neighbours": {"Fe": "10 C at 1.98 to 2.05 Å", "H1, H2, H3, H4, H5, H6, H7, H8, H9, H10, H11, H12, H13, H14, H15, H16, H17, H18 and H19": "1 C at 1.08 to 1.10 Å", "C1": "1 H at 1.10 Å, 2 O at 1.41 and 1.42 Å and 1 C at 1.49 Å", "C2, C4, C8, C10, C11, C13, C15 and C16": "1 H at 1.08 Å, 2 C at 1.42 to 1.43 Å (C–C–C 107 to 109°) and 1 Fe at 2.01 to 2.05 Å", "C3": "3 C (2 at 1.43 and 1 at 1.49 Å) and 1 Fe at 2.01 Å", "C5 and C12": "2 H at 1.09 to 1.10 Å (108° apart), 1 O at 1.42 to 1.43 Å and 1 C at 1.51 to 1.52 Å (O–C–C 110°)", "C6": "2 C at 1.43 Å (110° apart), 1 Br at 1.89 Å and 1 Fe at 1.98 Å", "C7": "1 H at 1.10 Å, 1 O at 1.43 Å and 2 C at 1.51 and 1.52 Å", "C9": "2 H at 1.09 Å (109° apart) and 2 C at 1.52 Å (C–C–C 109°)", "C14": "3 H (1 at 1.09 and 2 at 1.10 Å) and 1 O at 1.42 Å", "O1, O2 and O3": "2 C at 1.41 to 1.43 Å (110 to 112° apart)", "Br": "1 C at 1.89 Å"}, "lowest_mixture_of_other_formulas": [{"formula": "CH4", "space_group": "I-43m", "share_of_atoms": 0.448, "formation_energy_eV_per_atom": -0.258, "structure_is_from": "the Materials Project"}, {"formula": "C", "share_of_atoms": 0.31}, {"formula": "FeBr2·6H2O", "space_group": "C2/m", "share_of_atoms": 0.175, "formation_energy_eV_per_atom": -1.034, "structure_is_by_analogy": true}, {"formula": "FeBr2·2H2O", "space_group": "C2/m", "share_of_atoms": 0.037, "formation_energy_eV_per_atom": -0.966, "structure_is_from": "Alexandria"}, {"formula": "Fe3O4", "space_group": "Fd-3m", "share_of_atoms": 0.029, "formation_energy_eV_per_atom": -1.677, "structure_is_from": "the Materials Project"}], "energy_above_that_mixture_meV_per_atom": 242}, "measured": ["Measured at 223 K: a = 9.220 Å, b = 8.747 Å, c = 9.941 Å and β = 92.34° (Wang et al., Organometallics, 2012; COD 4079067). The relaxed volume is 7.3% smaller. In the measured cell, the relaxed fractional coordinates put every atom but H within 0.29 Å of its measured place, and every H within 0.49 Å. A measured place of H is often rough, above all where it was found with X-rays, which hardly see H and put it too near the atom that it is bonded to."], "notes_on_the_results": {"notes": ["DFT reaches this structure both by itself and after a learned potential has taken the relaxation's first steps. No distortion of lower symmetry was looked for, except any that an order of spins or orbitals brings, so the crystal may be unstable against one.", "Its volume ends 7% smaller than in the measured structure from which it began. The calculation leaves out thermal and zero-point expansion.", "The strongest bonds, judged by their lengths, form separate FeH₁₉C₁₆O₃Br groups, and the shortest contact between those is H–H at 2.19 Å. Between atoms other than H it is C–O at 3.38 Å.", "The formation energy is relative to ferromagnetic bcc Fe, H₂ molecules, graphite, O₂ molecules and solid Br₂.", "No moments survive from a start with parallel spins.", "The band gap is indirect, from Γ to a point near k = (0, 0.42, 0.33). The least direct gap lies at the zone-boundary point k = (0, 0, 0.5). Here k is in the reciprocal axes of the conventional cell."]}, "run_times": {"relaxation_and_ground_state": ["The learned potential PET-OMat, first guess at the structure, which DFT may not use (80 atoms): 76 s on 4 vCPUs (AMD EPYC).", "r²SCAN+rVV10 single point, 2 runs (80 atoms, spin-polarised): 38 s (12 k-points) and 53 s (18 k-points) on 16 vCPUs (Intel Xeon).", "r²SCAN+rVV10 relaxation, 5 runs (80 atoms): from 35 s (3×3×3 k-mesh, 2 steps) to 94 s (3×3×3 k-mesh, 10 steps) on 16 vCPUs, summing to 5.0 min.", "r²SCAN+rVV10 single point with band energies, 2 runs (80 atoms, 3×3×3 k-mesh): 68 s (bands at 45 k-points) and 73 s (bands at 27 k-points) on 16 vCPUs (Intel Xeon).", "Together these used 2.5 vCPU-hours."]}}